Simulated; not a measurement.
{"formula": "La2MgGeO6", "space_group": "R-3", "property": "barrier to an ion's migration", "of": {"ion": "Mg", "charge": 2, "mechanism": "interstitial", "path": "the easiest"}, "method": {"name": "HSE06 in a supercell, on paths from nudged elastic bands in the learned potential PET-MAD", "program": "The DFT code, with UPET 0.3.1 and ASE 3.30 for the paths", "known_error": "In our tests on 21 barriers of charged defects in insulators, nearly all of them vacancies, HSE06 missed the measured one by 0.16 eV on average and was too low in 17, where r²SCAN missed by 0.13 eV."}, "notes": ["The barrier is the least energy, above the lowest form of one isolated interstitial, at which the hops that were found join into an endless path. The energy to make the interstitial, its binding to other defects, and zero-point motion are left out.", "The supercell has 80 atoms and repeats every 10.9 Å, with the crystal's lattice held. The interstitial is made by adding Mg²⁺, against a uniform background charge, so no polaron goes with it. The lattice is r²SCAN's, and HSE06's own could give another barrier. The potential has no notion of charge, so its own energies may be those of another charge.", "The potential's own figures and the hops' lengths come from structures that the learned potential PET-MAD relaxed and DFT didn't. The potential was trained on r²SCAN, and has no notion of charge.", "HSE06 samples the supercell's whole zone with one special k-point.", "The search follows a limited number of forms and hops, and can miss a lower path.", "Fixed settings of the search for hops, unless a run says otherwise: BFGS relaxes the defect's forms to 0.015 eV/Å or for 150 steps, whichever comes first. Each hop is first relaxed halfway along, in up to 5 of the roomiest ways past the atoms in between. Only hops that may bear on a barrier, and a few more, get a band, by one of those ways. Another way gets one only if its middle lies below that band's top, so a lower way can be missed. A band starts with 5 to 9 images between its ends, and has springs of 1 eV/Å² and the improved tangent. FIRE moves it to 0.3 eV/Å or for 25 steps, and then, with its top image climbing and looser limits for the others, to 0.04 eV/Å or for 80 steps. A band that passes a resting place is split there. A top image that hasn't settled is then moved on its own, by BFGS. A hop is given up if its ends relax to other places, if over 0.12 eV/Å is left on its top image, or if an atom jumps over 2.2 Å between images. In a larger cell BFGS relaxes each form and saddle to 0.01 eV/Å or for 110 steps, with a saddle kept from moving along its unstable mode, or along its band if none is found. It counts as lost there if its fastest atom's distance to one of its 4 nearest neighbours changes by over 0.3 Å. Any band still running 120 minutes into the search is stopped, and so is any relaxation at 180 minutes.", "Fixed settings of the denser bands in PET-MAD: up to 12 hops that still have no saddle, and may decide the easiest path or the barrier that was asked for, get such bands from two starts, and keep the lower. Those have 7 to 35 images between their ends, whatever number the run has set, and springs of 5 eV/Å². FIRE moves them whole for up to 250 steps, and only then do their top images climb, by BFGS. They are given up 220 minutes into the search, and in this potential the search's other two limits on time are 180 minutes longer than usual.", "Fixed settings of DFT's correction of a hop: it takes up to 10 quasi-Newton steps, which start from the potential's force constants and move no atom over 0.2 Å. They end once the next is predicted to change the energy by under 0.02 eV, or 0.06 after the last that is allowed, and that change is added. A saddle whose first forces reach 0.15 eV/Å (rms) is also tested by a step off it, if any step is left. HSE06 takes its own such steps after the semilocal functional's, from that one's geometry and force constants wherever it has settled the cell.", "The remaining notes are on the crystal's structure and ground state.", "The gap in r²SCAN is typically 20 to 30% too narrow, by our tests."], "structure": {"cell": {"a": 5.521, "c": 13.334}, "sites": [["La", "6c", 0, 0, 0.2506], ["Mg", "3a", 0, 0, 0], ["Ge", "3b", 0, 0, 0.5], ["O", "18f", 0.0148, 0.4494, 0.2477]], "relaxed_in": "r²SCAN", "starting_structure": "a measured one from the Crystallography Open Database"}, "values": {"barrier_eV": 0.3, "path_crosses_the_crystal": "along ⟨−1 1 1⟩, or along a like direction in a separate row", "hops_calculated_in_DFT": [{"between": "form C and form A", "length_Å": 1.26, "saddle_above_the_lowest_form_eV": 0.28}, {"between": "form C and form B", "length_Å": 1.53, "saddle_above_the_lowest_form_eV": 0.3}], "energy_above_the_lowest_form_eV": {"form C": 0.0, "form A": 0.22, "form B": 0.26}, "neighbours_of_the_moving_ion": {"at_the_limiting_saddle": "4 O at 1.86 to 2.06 Å and 2 La at 2.47 to 2.81 Å", "nearest_other_atom_there": "Mg at 2.41 Å", "nearest_O_there_had_they_not_moved": "1.63 to 2.41 Å"}, "by_the_learned_potential_alone": {"barrier_without_size_correction_eV": 0.3, "energies_along_the_limiting_hop_without_size_correction_eV": [0.11, 0.15, 0.24, 0.3, 0.22, 0.1, 0.02], "limiting_hop_bows_by_Å": 0.3}}, "ground_state": {"method": "r²SCAN", "program": "dft", "energy_above_hull_meV_per_atom": 0, "magnetic_order": "none"}, "notes_on_the_results": {"notes": ["As the potential relaxes it in this supercell, without DFT, the interstitial can rest in several forms. Form A is at (0.33, 0.17, 0.17), with 4 O at 1.93 Å, 2 La at 2.57 Å, 2 Ge at 2.78 Å and 2 Mg at 2.76 Å. Form B, which is 0.02 eV higher, is at (0.00, 0.50, 0.00), with 4 O at 1.92 Å, 2 La at 2.57 Å, 2 Ge at 2.75 Å and 2 Mg at 2.78 Å. Form C, which is 0.13 eV higher, is at (0.01, 0.38, 0.42), with 5 O at 1.80 to 2.06 Å, 1 La at 2.42 Å, 1 Ge at 2.47 Å and 1 Mg at 2.41 Å. Form D, which is 0.32 eV higher, is at (0.17, 0.44, 0.01), with 4 O at 1.80 to 2.05 Å, 1 more O at 2.17 Å, 1 La at 2.42 Å, 1 Ge at 2.50 Å and 1 Mg at 2.38 Å.", "The potential's figures are counted from its own lowest form, which it puts 0.13 eV below the one that is lowest in HSE06.", "The barrier isn't corrected for the strain between the defect and its periodic copies, which is often worth 0.1 eV. The potential's correction, from a cell of 320 atoms (15.5 Å), wasn't applied, since the potential misses HSE06's energy for a form or saddle here by over 0.2 eV. With the larger cell's energies, the potential's own barrier would go from 0.30 to 0.21 eV. No elastic band was run there, and its forms and saddles were only relaxed again, so one of them may have turned into another.", "For comparison, r²SCAN by the DFT code puts the limiting saddle 0.15 eV above the same form of the interstitial, in the same supercell, where HSE06 has 0.30.", "On the interstitial as r²SCAN had relaxed it, HSE06 found forces of 0.11 eV/Å (rms), and took 3 steps, which moved atoms by up to 0.21 Å. On the saddle as r²SCAN had relaxed it, HSE06 found forces of 0.11 eV/Å (rms), and took 2 steps, which moved atoms by up to 0.09 Å.", "Of 8 candidate hops, the potential has a finished band for 4. The search dropped 4 of the 8 beforehand, for lying over about 5 eV halfway or for sliding to another resting place. With no correction for the cell's size, it has the limiting hop's top at 0.30 eV. The lowest hops that this calculation left to the potential are one from form C to form D, of 1.44 Å along ⟨2 −1 1⟩, with its top at 0.33 eV; one from form B to form D, of 1.67 Å, at 0.51 eV.", "In the supercell the potential has 0.28 eV for the saddle that limits its own easiest path, and on the same structures, with no atom moved, a second potential, PET-OMat, has 0.12 eV.", "The remaining notes are on the crystal's structure and ground state.", "The crystal's relaxation began in space group R3 with 10 atoms in the primitive cell, and ended within 0.03 Å of the higher symmetry of space group R-3."]}, "run_times": {"this_property": ["HSE06 single point, 14 runs: from 8 s (10 atoms, 3×3×3 k-mesh) to 58 s (81 atoms, 1 k-point, charged cell) on 16 vCPUs (AMD EPYC), summing to 9.3 min.", "r²SCAN single point, 11 runs: from 5 s (10 atoms, 3×3×3 k-mesh) to 27 s (81 atoms, 1 k-point, charged cell) on 4 vCPUs (AMD EPYC), summing to 4.3 min.", "The learned potential PET-MAD, relaxations and nudged elastic bands for an interstitial's hops, then single points of the smaller cell in PET-OMat (81 atoms, at least 4 paths, minima and saddles relaxed again with 321 atoms): 42 min on 16 vCPUs (Intel Xeon).", "The learned potential PET-MAD, finite-difference Hessian to precondition DFT's steps, 5 runs (81 atoms): 1.9 to 2.0 min each on 4 vCPUs (AMD EPYC), summing to 9.7 min.", "Together these used 15 vCPU-hours."]}}